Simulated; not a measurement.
{"formula": "PbLa2Br8", "space_group": "C2/m", "property": "electric field gradients and quadrupole couplings", "method": {"name": "r²SCAN+rVV10", "program": "dft", "known_error": "In our tests on 74 crystals, 83 quadrupole couplings of various elements lay typically 10% from the measured ones, and within 25% four times in five, though small ones can be far off."}, "notes": ["The gradients are for atoms at rest. Vzz is the tensor's principal value of largest size. A coupling is the size of eQVzz/h, for the isotope's tabulated quadrupole moment Q (Stone, IAEA, INDC(NDS)-0833, 2021). A site's number counts its element's sites in the structure's order.", "Spin–orbit coupling is left out, which can move the gradients at and beside Pb. In our tests it moved some heavy elements' by next to nothing, and Bi's in Bi₂Se₃ by over half.", "We haven't compared a gradient at Pb with measurement, so the known error doesn't cover it.", "The remaining notes are on the crystal's structure and ground state.", "Without spin–orbit coupling, the gap in r²SCAN+rVV10 of a halide of Tl or Pb is typically about 10% too narrow.", "With spin–orbit coupling a gap in r²SCAN+rVV10 is usually too narrow, so it needn't be nearer the real one than the gap without."], "caution": "Some of these results are doubtful; see the notes after them.", "values": {"sites": {"Pb": {"Vzz_1e21_V_per_m2": 16.8, "asymmetry": 0.05}, "La": {"Vzz_1e21_V_per_m2": -6.19, "asymmetry": 0.53, "isotope": "139La", "quadrupole_coupling_size_MHz": 30.8, "highest_NQR_line_MHz": 6.42}, "Br1": {"Vzz_1e21_V_per_m2": -13.8, "asymmetry": 0.0, "Vzz_axis": "at 88° to its shortest bond (to La)", "isotope": "79Br", "quadrupole_coupling_size_MHz": 103, "highest_NQR_line_MHz": 51.6}, "Br2": {"Vzz_1e21_V_per_m2": -4.53, "asymmetry": 0.43, "Vzz_axis": "at 53° to its shortest bond (to Pb)", "isotope": "79Br", "quadrupole_coupling_size_MHz": 33.8, "highest_NQR_line_MHz": 17.4}, "Br3": {"Vzz_1e21_V_per_m2": -5.59, "asymmetry": 0.41, "Vzz_axis": "at 72° to its shortest bond (to La)", "isotope": "79Br", "quadrupole_coupling_size_MHz": 41.7, "highest_NQR_line_MHz": 21.4}, "Br4": {"Vzz_1e21_V_per_m2": -6.64, "asymmetry": 0.91, "Vzz_axis": "at 68° to its shortest bond (to Pb)", "isotope": "79Br", "quadrupole_coupling_size_MHz": 49.5, "highest_NQR_line_MHz": 28.0}}}, "structure": {"cell": {"a": 21.67, "b": 4.293, "c": 7.744, "beta": 90.05}, "sites": [["Pb", "2a", 0, 0, 0], ["La", "4i", 0.3386, 0, 0.6699], ["Br", "4i", 0.1088, 0, 0.5462], ["Br", "4i", 0.1407, 0, 0.0411], ["Br", "4i", 0.2646, 0, 0.3137], ["Br", "4i", 0.481, 0, 0.7358]], "relaxed_in": "r²SCAN+rVV10", "starting_structure": "a calculated one from the Alexandria database"}, "ground_state": {"method": "r²SCAN+rVV10", "program": "dft", "energy_above_hull_meV_per_atom": 45, "magnetic_order": "none"}, "notes_on_the_results": {"notes": ["By Löwdin's projections, Br1's p orbital along the axis of Vzz holds 1.87 electrons, and the two across it 1.74 each on average; Br3's p orbital along the axis of Vzz holds 1.84 electrons, and the two across it 1.77 each on average; Br4's p orbital along the axis of Vzz holds 1.84 electrons, and the two across it 1.76 each on average. These counts move charge from anions to cations, so they compare only between sites with like neighbours, and to about 0.03 electron. In our tests an imbalance of under 0.2 electron followed the gradient poorly.", "Where the asymmetry is near 1, Vzz's sign and axis say little."]}, "run_times": {"this_property": ["r²SCAN+rVV10 single point with electric field gradients (11 atoms, 135 k-points): 10 s on 16 vCPUs (Intel Xeon).", "r²SCAN+rVV10 single point (11 atoms, 135 k-points): 16 s on 16 vCPUs (Intel Xeon).", "Together these used 6.9 vCPU-minutes."]}}